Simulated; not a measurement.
{"formula": "CH3N2ORb", "space_group": "Pbca", "property": "Bader charges", "method": {"name": "r²SCAN+rVV10, with Bader's analysis of the density", "program": "our DFT code", "known_error": "In our tests on over 100 crystals, our DFT code's and VASP's mean charges of an element differed by 0.01 e in the median, and by about 0.3 e at most, in perchlorates, where our DFT code's match a calculation with all the electrons."}, "notes": ["Sites are numbered by element in the order of the structure's list, and are given only where an element's atoms differ by 0.05 e or more.", "A Bader charge is not an oxidation state: in a salt it's usually smaller, and in an alloy it also counts how the atoms share the space.", "Our own script averages the atoms' charges, and gives any maximum of the density on a bond between two like atoms of a non-metal or metalloid to those atoms.", "The remaining notes are on the crystal's structure and ground state.", "The gap in r²SCAN+rVV10 is typically 20 to 30% too narrow, by our tests."], "structure": {"cell": {"a": 7.14, "b": 7.24, "c": 13.843}, "sites": [["Rb", "8c", 0.1013, 0.0397, 0.1887], ["C", "8c", 0.124, 0.2054, 0.4074], ["O", "8c", 0.0284, 0.6243, 0.1188], ["N", "8c", 0.1633, 0.1991, 0.5057], ["N", "8c", 0.2296, 0.2035, 0.8456], ["H", "8c", 0.1127, 0.0858, 0.5411], ["H", "8c", 0.1601, 0.6457, 0.8813], ["H", "8c", 0.2092, 0.7455, 0.5277]], "relaxed_in": "r²SCAN+rVV10", "starting_structure": "a calculated one from the Materials Project"}, "values": {"mean_charges_e": {"Rb": 0.87, "C": 1.86, "O": -1.33, "N": -1.32, "H": 0.41}, "charges_of_unlike_sites_e": {"H1": 0.46, "H2": 0.34, "H3": 0.44}, "mean_basin_volumes_Å3": {"Rb": 25.9, "C": 4.3, "O": 15.3, "N": 17.1, "H": 3.1}}, "ground_state": {"method": "r²SCAN+rVV10", "program": "our DFT code", "energy_above_hull_meV_per_atom": 17, "magnetic_order": "none"}, "run_times": {"this_property": ["Our DFT code, r²SCAN+rVV10 single point with Bader charges (64 atoms, 72 k-points): 30 s on 16 vCPUs (AMD EPYC)."]}}